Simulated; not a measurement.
{"formula": "ZrTaCr4", "space_group": "F-43m", "property": "electric field gradients and quadrupole couplings", "method": {"name": "r²SCAN", "program": "dft", "known_error": "In our tests on 74 crystals, 83 quadrupole couplings of various elements lay typically 10% from the measured ones, and within 25% four times in five, though small ones can be far off."}, "notes": ["The gradients are for atoms at rest. Vzz is the tensor's principal value of largest size. A coupling is the size of eQVzz/h, for the isotope's tabulated quadrupole moment Q (Stone, IAEA, INDC(NDS)-0833, 2021).", "Spin–orbit coupling is left out, which can move the gradients at and beside Ta. In our tests it moved some heavy elements' by next to nothing, and Bi's in Bi₂Se₃ by over half.", "The remaining notes are on the crystal's structure and ground state.", "r²SCAN puts the magnetic metals Cr, Fe and Co too low in energy beside many of their compounds, so one that has been made can seem unstable, most of all where that element is among its competing phases."], "values": {"sites": {"Zr": {"Vzz_1e21_V_per_m2": 0.0}, "Ta": {"Vzz_1e21_V_per_m2": 0.0}, "Cr": {"Vzz_1e21_V_per_m2": -1.25, "asymmetry": 0.0, "Vzz_axis": "along ⟨111⟩", "isotope": "53Cr", "quadrupole_coupling_size_MHz": 4.55, "highest_NQR_line_MHz": 2.27}}}, "structure": {"cell": {"a": 6.998}, "sites": [["Zr", "4a", 0, 0, 0], ["Ta", "4c", 0.25, 0.25, 0.25], ["Cr", "16e", 0.6247, 0.6247, 0.6247]], "relaxed_in": "r²SCAN", "starting_structure": "a calculated one from the Alexandria database"}, "ground_state": {"method": "r²SCAN", "program": "dft", "energy_above_hull_meV_per_atom": 122, "magnetic_order": "none"}, "notes_on_the_results": {"notes": ["Among the atoms of Cr, Vzz lies along 4 different directions.", "By Löwdin's projections, Cr's d orbitals hold 5.23 electrons, and dxy + dx²−y² − (dxz + dyz)/2 − dz² is −0.01, with z along the axis of Vzz. These counts move charge from anions to cations, so they compare only between sites with like neighbours, and to about 0.03 electron. A positive imbalance makes Vzz more positive, but uneven p orbitals, which aren't counted, often outweigh it."]}, "run_times": {"this_property": ["r²SCAN single point with electric field gradients, 2 runs (6 atoms): 13 s (13×13×13 k-mesh) and 25 s (17×17×17 k-mesh) on 4 vCPUs (AMD EPYC).", "r²SCAN single point (6 atoms, 1,024 k-points): 9 s on 4 vCPUs (AMD EPYC).", "Together these used 3.1 vCPU-minutes."]}}